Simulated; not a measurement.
{"property": "binding of a point defect to a dislocation", "host": "GaP", "host_structure": "zinc-blende", "dislocation": "perfect 60° dislocation", "burgers_vector": "1/2⟨110⟩, 3.86 Å long", "line": "⟨110⟩", "glide_plane": "{111}", "core": "Ga core", "form": "glide set, with a 5/7 ring and a single period (rings as seen along the line)", "defect": "interstitial Zn", "series": ["Interstitials at the perfect 60° dislocation (Ga core) in GaP, by defect", "Interstitial Zn at the dislocations of GaP, by dislocation"], "definition": "The defect's energy in the perfect crystal less that at its best place found at the core, each over the same cell without it, so that a positive value means attraction. The defect is defined by the atoms added and removed, and may take any shape. The main value has the Fermi level at the middle of each method's own gap, and on each side the charge that HSE06 makes stable there, among those found. The cores' own bands keep their filling.", "cell": "A periodic cell of 576 atoms, 15.4 Å long along the line, has two straight dislocations of opposite sign. Each lies 19 Å from the nearest other, and the cell was strained to cancel its mean stress, except along the line. They were begun undissociated, and the cell is too small for widely split partials. The two cores are chemically unlike, and can carry opposite charges, which shifts each one's electrostatic potential. One dislocation takes the defect.", "method": "Plane-wave PAW DFT in our DFT code, at 0 K, with no vibrations or spin–orbit coupling. Every run has a cutoff of 330 eV (the middle of its fade, and below the program's default for many elements) and Gaussian smearing of 0.01 eV. r²SCAN relaxed the structures, at its own lattice. The values in HSE06 and a dielectric-dependent r²SCAN hybrid (10.7% exact exchange, which is 1/ε∞ in r²SCAN) are single points on those. Each supercell's energy follows our DFT code's search for lower electronic states, magnetic ones included. The reference is a perfect supercell of 576 atoms with the same length along the line. Forces are under 0.02 eV/Å, at the k-point (¼, ¼, ¼). Charged cells have Kumagai and Oba's correction, with r²SCAN's static permittivity (a mean of 11.4), and the two cells are aligned by the potential at the atoms farthest from the cores. A charge counts only where our own test finds its carriers bound to the defect, and not spread through the cell or along a core. A carrier that only a hybrid's own relaxation would trap is missed.", "search": "At the core the learned potential PET-MAD made 96 relaxations, from unlike hollows and other places and from random leaps. At each charge of the main search another learned potential relaxed 76 starts. In 312 more in all, the interstitial had changed places with a near atom. DFT relaxed 44 structures: the lowest of those, and at other charges its own lowest and some with a bond opened, and some for their likeness to the crystal's best. The perfect crystal was searched likewise, with 10 in DFT.", "known_errors": "This kind of calculation missed its small check against measurements. In Si, r²SCAN binds neutral O 44% and neutral B 90% more strongly than measured, and neutral Au 53% more weakly, though measurements average over sites. A weaker check of sites, mostly against images of nitride alloys, passed with 9 of 10: in eight cases in GaN, AlN and diamond (four from one experiment) r²SCAN puts the solute on the observed side of the core, as its size alone would, and in GaN it picks the dislocation that gathers more Al, but not the one that gathers more Mg. Binding energies in other hosts, and the charge levels, are unchecked. In 15 repeats, a cell with 1.8 times the atoms changed r²SCAN's binding by 0.025 eV (3%) on average, and by up to 0.08 eV (20%) for a charged dopant in GaAs. In 5, a longer line changed it by 0.016 eV (1%) on average. In 29 random cases, two searches from different seeds, one twice as wide and neither with exchanges of atoms, gave main values within 0.05 eV in 25. For a vacancy and an interstitial in SiC they differed by 0.6 and 0.7 eV (19 and 66%). In 6 cases the energy at some charge differed by over 0.1 eV, so the other charges and the levels are less sure. On 67 bindings in 14 semiconductors, r²SCAN in VASP differed by 0.024 eV (2%) on average, and at most by 0.18 eV (43%), for Cu in InP. That leaves out five in which VASP ended in another spin state, and those in which it gave no value. In 58 tests of r²SCAN, PBEsol and RPBE on small cells, these settings gave forces within 0.5% of those at 600 eV with the default cores.", "charge": {"at_the_core": 0, "in_the_perfect_crystal": 2}, "binding_energy_eV": {"r²SCAN": 2.0, "HSE06": 1.74, "dielectric-dependent r²SCAN hybrid": 1.9}, "by_charge": {"+2": {"r²SCAN at the core": "3 P + 3 Ga at 2.41–2.99 Å, 0.0 μB, and metastable, as freeing carriers to a band gains 0.22 eV", "r²SCAN in the perfect crystal": "4 P + 6 Ga at 2.40–2.85 Å, 0.0 μB"}, "+1": {"r²SCAN at the core": "2 P + 4 Ga at 2.44–2.82 Å, 1.0 μB", "r²SCAN in the perfect crystal": "4 P + 6 Ga at 2.41–2.83 Å, 1.0 μB", "binding_eV": {"r²SCAN": 1.3, "HSE06": 1.29}}, "0": {"r²SCAN at the core": "3 P at 2.28–2.37 Å, 0.0 μB", "r²SCAN in the perfect crystal": "4 P + 1 Ga at 2.23–2.52 Å, 0.0 μB", "binding_eV": {"r²SCAN": 2.06, "HSE06": 2.03}}, "−1": {"r²SCAN at the core": "4 P at 2.37–2.52 Å, 1.0 μB", "r²SCAN in the perfect crystal": "not calculated"}, "−2": {"r²SCAN at the core": "4 P at 2.38–2.48 Å, 0.0 μB", "r²SCAN in the perfect crystal": "leaves electrons in a band"}}, "charge_levels": {"about": "Transitions between the charges that count, in eV above the perfect crystal's valence edge, so with no shallow, hydrogen-like ones. HSE06 has only the charges that r²SCAN makes stable, or nearly so, in or near its gap, at the core or in the crystal. The core's are given only within the window in which the clean core stays neutral, as judged by the clean array's bands and by opening or forming a bond to trap two carriers, with like trials of one. Here it's narrowed by a deeper trap, which separate runs found by relaxing a guest's charged form without the guest.", "r²SCAN": {"crystal's_gap": 1.85, "in_the_perfect_crystal": {"+2/0": 0.95}, "window": [0.22, 1.11], "at_the_core": {"0/−2": 0.85}, "binding_eV_with_the_Fermi_level_at_the_window's_ends": [0.59, 2.57]}, "HSE06": {"crystal's_gap": 2.23, "in_the_perfect_crystal": {"+2/0": 1.26}, "window": [0.28, 1.47], "at_the_core": {"+1/0": 0.44, "0/−2": 1.14}, "binding_eV_with_the_Fermi_level_at_the_window's_ends": [0.23, 2.7]}}, "by_place": {"about": "r²SCAN's binding at each unlike place that it relaxed, with the charge +2 there and in the perfect crystal. It leaves out 4 where the defect didn't hold that charge or the other dislocation changed, which may be lower.", "columns": ["x from the core's middle (Å)", "y", "the clean site's volume (% over the crystal's)", "nearest atoms", "binding (eV)"], "rows": [[0.0, 0.8, 5.6, "3 P + 3 Ga at 2.41–2.99 Å"], [1.1, -4.0, 9.8, "4 P + 4 Ga at 2.41–2.95 Å"], [4.6, -4.1, 2.8, "4 P + 6 Ga at 2.41–2.95 Å"], [2.7, 5.5, -4.8, "4 P + 6 Ga at 2.37–2.85 Å"]]}, "structures_in_r²SCAN": {"about": "Of the main states. Atoms are given in Å from the guest, with z along the line, and at the core y normal to {111}. The crystal's nearest neighbours are 2.36 Å apart. An interstitial's clean site is the six nearest atoms of the clean cell. A Löwdin charge depends on its basis, and suits only a comparison of the two places.", "clean_core": {"period_ang": 3.86, "in_7.71_ang_of_line": {"rings_of_3_4_5_or_7_atoms": {"5": 2, "7": 6}, "atoms_without_their_four_usual_neighbours": {"Ga bonded to 1 Ga and 2 P": 2, "Ga bonded to 1 Ga and 3 P": 2}}, "shortest_and_longest_bonds_ang": {"Ga–P": [2.28, 2.56], "Ga–Ga": [2.41, 2.41]}, "least_and_greatest_bond_angle_deg": [93, 143]}, "at_the_core": {"ang_from_the_core's_middle": 3.8, "side": "away from the extra half-plane (stretched)", "clean_site's_Voronoi_volume_percent_over_the_crystal's": 6.4, "electron's_potential_energy_at_the_clean_site_over_the_far_atoms'_eV": -0.25, "nearest_atoms": "3 P at 2.28–2.37 Å", "host_atoms_that_moved_over_0.3_bonds": 1, "Lowdin_charge_e": 1.26, "moment_added_to_the_cell_muB": 0.0, "atoms": ["Zn 0.00 0.00 0.00", "P 0.66 -0.92 1.98", "P 0.62 -0.92 -2.00", "P 0.19 2.36 0.19", "Ga -2.31 1.71 -0.30", "P -3.17 -0.63 -0.39", "Ga 2.95 -0.18 -1.92", "Ga 2.97 -0.18 2.00", "Ga 0.43 -3.28 1.86", "Ga -0.59 3.32 -1.83", "Ga -0.50 -0.03 3.82", "Ga 0.43 -3.28 -2.02", "Ga -0.50 -0.06 -3.89", "Ga 2.53 3.06 0.14", "Ga -0.79 3.31 2.19", "P 4.00 -0.97 0.03"]}, "in_the_perfect_crystal": {"nearest_atoms": "4 P + 6 Ga at 2.40–2.85 Å", "host_atoms_that_moved_over_0.3_bonds": 0, "Lowdin_charge_e": 1.44, "moment_added_to_the_cell_muB": 0.0, "charge_correction_eV": 0.26, "atoms": ["Zn 0.00 0.00 0.00", "P 2.26 0.80 0.00", "P 0.00 -2.40 0.00", "P -1.14 0.80 -1.96", "P -1.14 0.80 1.96", "Ga 1.16 1.64 -2.01", "Ga 2.32 -1.64 0.00", "Ga 1.16 1.65 2.01", "Ga -1.17 -1.64 -2.01", "Ga -1.17 -1.64 2.01", "Ga -2.33 1.65 0.00"]}}, "run_times": ["r²SCAN relaxation of the host alone in the dipole's cell, with a search for lower electronic states, in our DFT code (576 atoms): 45 s on one H100.", "a search of a defect's sites and shapes, with the learned potential PET-MAD, 2 runs (576 atoms): 224 to 1,013 s each on 16 vCPUs (AMD EPYC, Intel Xeon).", "r²SCAN relaxation of the defect in the dipole's cell, with a search for lower electronic states, in our DFT code, 44 runs (577 atoms): 45 to 260 s each on one H100.", "relaxations with a learned potential, and not DFT, 16 runs (577 atoms): 4 to 20 s each on one shared H100.", "r²SCAN relaxation of the host after the guest has left, in the dipole's cell, with a search for lower electronic states, in our DFT code, 8 runs (576 atoms): 44 to 81 s each on one H100.", "HSE06 single point of the defect in the dipole's cell, with a search for lower electronic states, in our DFT code, 6 runs (577 atoms): 88 to 98 s each on one H100.", "HSE06 single point of the host alone in the dipole's cell, with a search for lower electronic states, in our DFT code (576 atoms): 85 s on one H100.", "r²SCAN relaxation of carriers that the clean core traps, in the dipole's cell, with a search for lower electronic states, in our DFT code, 6 runs (576 atoms): 64 to 160 s each on one H100.", "HSE06 single point of carriers that the clean core traps, in the dipole's cell, with a search for lower electronic states, in our DFT code, 2 runs (576 atoms): 90 to 91 s each on one H100.", "dielectric-dependent r²SCAN hybrid single point of the defect in the dipole's cell, with a search for lower electronic states, in our DFT code (577 atoms): 119 s on one H100.", "dielectric-dependent r²SCAN hybrid single point of the host alone in the dipole's cell, with a search for lower electronic states, in our DFT code (576 atoms): 116 s on one H100.", "r²SCAN relaxation of the host alone in the perfect supercell, with a search for lower electronic states, in our DFT code (576 atoms): 35 s on one H200.", "r²SCAN relaxation of the defect in the perfect supercell, with a search for lower electronic states, in our DFT code, 10 runs (577 atoms): 41 to 66 s each on one H100.", "HSE06 single point of the defect in the perfect supercell, with a search for lower electronic states, in our DFT code, 3 runs (577 atoms): 89 to 97 s each on one H100.", "HSE06 single point of the host alone in the perfect supercell, with a search for lower electronic states, in our DFT code (576 atoms): 79 s on one H200.", "dielectric-dependent r²SCAN hybrid single point of the defect in the perfect supercell, with a search for lower electronic states, in our DFT code (577 atoms): 120 s on one H100.", "dielectric-dependent r²SCAN hybrid single point of the host alone in the perfect supercell, with a search for lower electronic states, in our DFT code (576 atoms): 112 s on one H200."]}